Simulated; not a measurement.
{"formula": "Sr2PdO4", "space_group": "Pbam", "property": "band gap", "method": {"name": "HSE06, without phonons or spin–orbit coupling, but for the values that name the coupling", "program": "dft", "known_error": "We have no test on such crystals, and in our tests on nine compounds of Pd, Pt or Ir without moments, none an oxide, fluoride or chloride, HSE06 missed the measured gap by 0.3 eV on average, either way."}, "notes": ["HSE06's band edges were sought on its k-mesh, at points where the ground state's bands lie at or near their edges, and where its own levels pointed to a narrower gap. So a place that symmetry doesn't fix is usually taken from those bands, and is only rough.", "Coordinates of k are in the reciprocal axes of the conventional cell."], "structure": {"cell": {"a": 6.094, "b": 9.835, "c": 3.312}, "sites": [["Sr", "4g", 0.0792, 0.3188, 0], ["Pd", "2b", 0, 0, 0.5], ["O", "4g", 0.1968, 0.0504, 0], ["O", "4h", 0.1292, 0.8112, 0.5]], "relaxed_in": "r²SCAN", "starting_structure": "a calculated one from the Open Quantum Materials Database"}, "values": {"band_gap_eV": 2.17, "gap_type": "indirect", "valence_top_at": "Γ", "conduction_bottom_at": "near k = (0.5, 0, 0.33)", "least_direct_gap_eV": 2.41, "least_direct_gap_at": "near k = (0.33, 0, 0.33)", "band_gap_with_spin_orbit_eV": 2.16}, "ground_state": {"method": "r²SCAN", "program": "dft", "energy_above_hull_meV_per_atom": 80, "band_gap_eV": 0.85, "magnetic_order": "none"}, "notes_on_the_results": {"notes": ["The gap with spin–orbit coupling is HSE06's, less the 0.01 eV that the coupling takes from the gap in r²SCAN on this structure."]}, "run_times": {"this_property": ["HSE06 single point with band energies (14 atoms, 72 k-points, bands at 6 k-points): 34 s on 16 vCPUs (AMD EPYC).", "r²SCAN+SOC single point with band energies (14 atoms, 72 k-points, with a search for the band edges over many further k-points): 17 s on 16 vCPUs (AMD EPYC).", "Together these used 14 vCPU-minutes.", "Of these, the runs added for a study of the band edges with spin–orbit coupling (methods run: r²SCAN+SOC) used 4.5 vCPU-minutes.", "A calculation may also rest on runs that weren't added for it."]}}